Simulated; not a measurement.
{"formula": "Nd2O3", "space_group": "Ia-3", "property": "lattice thermal conductivity", "of": {"temperature_K": 300}, "method": {"name": "the phonons' Boltzmann equation with three-phonon, four-phonon and isotope scattering, and wave-like tunnelling between branches, on forces from r²SCAN", "program": "Our DFT code, phono3py 4.13 and FourPhonon 1.3, with our own scripts for the force constants", "known_error": "In our test of r²SCAN near 300 K on 44 crystals that are bonded in three dimensions, it lay typically 13% above single crystals' measured values and 50% above polycrystals', and one in ten was off by a factor of 2."}, "notes": ["The conductivity is a mean over directions, for the perfect lattice as it is at 0 K, whether or not that survives to this temperature.", "The force constants were fitted to the forces in 36 randomly displaced supercells, with Born charges found by perturbation theory in our DFT code with r²SCAN.", "The strongest bonds set the cubic forces' share, which says little of a loosely held atom.", "The carriers' medians are weighted by the heat that each mode carries, and that of the free path needn't be the product of the other two. These medians follow whichever modes still carry the heat, so more scattering can raise them.", "Branches are counted from the lowest at each wavevector.", "The phonons' mesh has 125 wavevectors, and a listed mode's share of the heat is that of all its equivalent wavevectors together. The modes nearest Γ also stand for the longer waves that the mesh misses, so their shares, and those of the lowest frequencies, depend on the mesh.", "Tunnelling between branches is in the conductivity, and is left out of the shares of the heat and of the medians.", "The 4f levels of Nd, which scatter phonons and hold heat in a real crystal, are left out.", "An element's sites are numbered in the order in which the structure lists them.", "Wavevectors q are in the reciprocal axes of the conventional cell.", "Our tests of these vibrations against measurement had no crystal with a partly filled 4f shell in the core.", "The remaining notes are on the crystal's structure and ground state.", "Nd is calculated as trivalent, with its 4f electrons held in the core, so their moment and levels are left out. Its PAW file is pslibrary's, regenerated with an added f projector that was set by agreement with VASP.", "The gap in r²SCAN is usually too narrow, but the 4f levels that are left out, above all Pr's and Tb's, can really lie inside a wide gap, and make the real one narrower still."], "structure": {"cell": {"a": 11.14}, "sites": [["Nd", "8a", 0, 0, 0], ["Nd", "24d", 0.2807, 0, 0.25], ["O", "48e", 0.1004, 0.1406, 0.6286]], "relaxed_in": "r²SCAN", "starting_structure": "a calculated one from the Materials Project"}, "values": {"conductivity_W_per_m_K": 9.6, "isotopically_pure_conductivity_W_per_m_K": 9.8, "conductivity_in_100_nm_grains_W_per_m_K": 4.6, "frequency_below_which_heat_is_carried_in_100_nm_grains_cm-1": {"50%": 64, "90%": 139}, "percent_of_heat_by_the_lowest_three_branches_in_100_nm_grains": 55, "lattice_thermal_diffusivity_mm2_per_s": 4.8, "isochoric_heat_capacity_MJ_per_m3_K": 2.02, "heat_carriers": {"median_free_path_nm": 150, "median_speed_km_per_s": 2.7, "median_lifetime_ps": 47, "percent_of_heat_capacity_that_carries_half_the_heat": 0.57}, "frequency_below_which_heat_is_carried_cm-1": {"50%": 44, "90%": 106}, "percent_of_heat_by_frequency_cm-1": {"0 to 40": 35, "40 to 60": 36, "60 to 80": 15, "80 to 100": 3, "100 to 120": 4, "120 to 140": 3, "over 140": 4}, "percent_of_heat_by_branch": {"1": 30, "2": 23, "3": 23, "4": 1, "5": 2, "6": 4, "7 to 120": 16}, "modes_that_carry_the_most_heat": [{"branch": 3, "at": "q = (1/5, 1/5, 0)", "equivalent_wavevectors": 12, "frequency_cm-1": 47, "speed_km_per_s": 5.4, "lifetime_ps": 48, "percent_of_heat": 16.3}, {"branch": 1, "at": "q = (1/5, 1/5, 0)", "equivalent_wavevectors": 12, "frequency_cm-1": 22, "speed_km_per_s": 2.5, "lifetime_ps": 190, "percent_of_heat": 13.8}, {"branch": 2, "at": "q = (1/5, 1/5, 0)", "equivalent_wavevectors": 12, "frequency_cm-1": 26, "speed_km_per_s": 3.1, "lifetime_ps": 88, "percent_of_heat": 9.6}, {"branch": 1, "at": "q = (2/5, 1/5, 1/5)", "equivalent_wavevectors": 24, "frequency_cm-1": 39, "speed_km_per_s": 2.7, "lifetime_ps": 58, "percent_of_heat": 7.0}, {"branch": 2, "at": "q = (2/5, 1/5, 1/5)", "equivalent_wavevectors": 24, "frequency_cm-1": 40, "speed_km_per_s": 2.6, "lifetime_ps": 47, "percent_of_heat": 5.3}, {"branch": 3, "at": "q = (2/5, 0, 0)", "equivalent_wavevectors": 6, "frequency_cm-1": 64, "speed_km_per_s": 5.1, "lifetime_ps": 35, "percent_of_heat": 4.5}, {"branch": 6, "at": "q = (2/5, 1/5, 1/5)", "equivalent_wavevectors": 24, "frequency_cm-1": 79, "speed_km_per_s": 3.5, "lifetime_ps": 16, "percent_of_heat": 3.3}, {"branch": 1, "at": "q = (2/5, 0, 0)", "equivalent_wavevectors": 6, "frequency_cm-1": 36, "speed_km_per_s": 2.9, "lifetime_ps": 56, "percent_of_heat": 2.3}], "heat_capacity_weighted_anharmonic_linewidth_percent_of_frequency": 1.6, "cubic_forces_at_classical_thermal_displacements_percent_of_harmonic": 15, "four_phonon_percent_of_heat_carrying_phonons_scattering": 3, "tunnelling_percent_of_conductivity": 7}, "ground_state": {"method": "r²SCAN", "program": "our DFT code", "energy_above_hull_meV_per_atom": 0, "magnetic_order_without_4f_moments": "none"}, "notes_on_the_results": {"notes": ["The conductivity would be 3% higher without four-phonon scattering, and 1% higher in the relaxation-time approximation.", "Our own correction for the longest sound waves, which phono3py's mesh samples poorly, gives 19% of the conductivity.", "The grains' walls are taken to scatter every phonon. The conductivity in grains includes 0.71 W/(m K) of tunnelling, which was calculated again with the walls' scattering added to the modes' widths.", "Tunnelling isn't calculated again for the mean values without four-phonon scattering and with one isotope of each element, but is held at 0.70 W/(m K).", "By the fitted force constants, the lowest optical mode at Γ is 77 cm⁻¹, with 95% of its kinetic energy on Nd (71% on Nd1 and 24% on Nd2); and the lowest mode of the waves that double the cell, at N, is 51 cm⁻¹, moving the atoms mostly across the wavevector, with 89% of its kinetic energy on Nd (63% on Nd2 and 26% on Nd1) and 11% on O. A mode can be low because its atoms are heavy, so these shares needn't show which atom is held most loosely.", "A separate calculation of its harmonic spectrum, by frozen waves, found no imaginary mode at its own wavevectors."]}, "run_times": {"this_property": ["Drawing of randomly displaced supercells: 3 s on 4 vCPUs (AMD EPYC).", "Our DFT code, r²SCAN single point, 40 runs: from 18 s (120 atoms, 2 k-points) to 86 s (200 atoms, 2 k-points) on 16 vCPUs (AMD EPYC), summing to 29 min.", "Our DFT code, r²SCAN DFPT permittivity and Born charges with their ground state (40 atoms, 3×3×3 k-mesh): 97 s on 16 vCPUs (AMD EPYC).", "phono3py and FourPhonon, phonon Boltzmann transport with three-phonon scattering and randomly sampled four-phonon processes, after a fit of force constants to given forces (40 atoms, 125 three-phonon q-points): 3.2 min on 16 vCPUs (AMD EPYC).", "Together these used 8.9 vCPU-hours."]}}